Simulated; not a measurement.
{"property": "capture of carriers at a defect's level", "host": "silicon", "formula": "Si", "space_group": "Fd-3m", "defect": "an interstitial Cr", "symbol": "Cr_i", "level": "(+1/0)", "series": ["Capture at the levels of Cr_i in silicon", "Capture at the (+1/0) level of Cr_i in silicon, alone and with a neighbouring defect", "Capture at the (+1/0) level of interstitials in silicon", "Capture at the (+1/0) level of interstitial Cr, in several hosts"], "method": "Every value is calculated by DFT, and not measured, in our plane-wave PAW DFT code. Each is under its method's name: the screened hybrid HSE06; DD-r²SCAN, which is r²SCAN with a share of 1/ε∞ = 0.089 of unscreened exact exchange; the middle-range hybrid HISS; or plain r²SCAN, whose gap is too narrow. The cell has 216 sites, on r²SCAN's lattice, with a shifted 2×2×2 k-mesh and smooth cutoffs centred on 390 eV (HSE06 and HISS) and 480 eV (DD-r²SCAN and r²SCAN). Each charge's start came from a search of many sites, shapes and spins in r²SCAN and HSE06, on an earlier build. HSE06 relaxed those starts. To find two states that a downhill path joins, one charge's structure is then given the other charge and relaxed. Each method relaxed both states at those spins, and followed each along the line through the minima, with closed shells kept unpolarised. Lower electronic states were searched for at both minima's structures, and not at the other points. The points take a looser SCF tolerance than the default, which moved a test's energy by under 0.2 meV. Where the carrier leaves its orbital on the defect, the difference of the two curves is extended as a straight line. Levels have Kumagai and Oba's correction (Phys. Rev. B 89, 195205), and count from that method's own band edges. Cross-sections follow Alkauskas, Yan and Van de Walle (Phys. Rev. B 90, 075202), on each method's anharmonic curves. All take HSE06's electron–phonon coupling with the bands within 26 meV of the edge, uncorrected for the cell's charge, and a point charge's Sommerfeld factor at HSE06's harmonic mean mass. That analysis is by our own code. There is no spin–orbit coupling, dispersion term, vibrational entropy or narrowing of the gap by vibrations.", "lab_check": {"result": "This kind missed most of the marks that were set before it was compared with measurements. Only its levels passed. The figures are HSE06's, mostly for Si, Ge and GaN, and no gate oxide or silicon nitride was checked.", "levels": "Passed in HSE06 and DD-r²SCAN, and missed in the other two. 55 of 57 were found, and missed by 0.13 eV on average (10% of the gap), and by up to 0.67. DD-r²SCAN's missed by 0.13, HISS's by 0.18 and r²SCAN's by 0.28. Differences within a host missed by 0.14 eV, which is 90% of their mean size, though those over 0.2 eV had the right sign in 93% of pairs. The only three in oxides (Ga₂O₃ and ZnO) were all about 0.4 eV too shallow (34 to 71% of their depth). HSE06's gaps of GaN and AlN are 8% too narrow, and the other hybrids' 5 to 16% too wide. Oxides' gaps may be further off.", "relaxation_energies": "Missed. 20 were too large by 0.17 eV on average (53% of the measured mean), as an offset and not a factor, and the other hybrids' were larger still. In GaN about 0.07 eV of that comes from how the measured ones are defined. Changes within a host were good to 28%, and those over 0.1 eV had the right sign in 96% of pairs. Ten phonon energies were 37% too low, largely as they leave out the ions beyond the cell.", "light": "Missed. All 16 energies were too low, by 0.45 eV on average (17%; DD-r²SCAN's missed by 12% and HISS's by 11%) and by up to 1.3 in ZnO, though changes over 0.2 eV within a host all had the right sign. Ten widths in GaN were within 11% on average, but their order was unreliable.", "cross_sections": "Missed badly. 30 of 44 got a value. The 16 that release under three times their relaxation energy were off by a median factor of 10, and by up to 10⁵. The other 14 were off by a median factor of about 6,000, and by up to 10¹⁰ or more, nearly all too low, as were all 7 at attractive centres.", "barriers": "Missed. The cross-sections' own had a value for only 11, which missed by 0.02 eV on average, or as much as their size. Of the 16 classical barriers on the curves, 8 were under 0.1 eV, and the rest were 0.12 to 2.3 eV. So a high barrier or a small cross-section here doesn't show that the real capture is slow."}, "known_error": "A random sample, of 69 levels of 25 defects, was repeated in HSE06 in a cell about twice as large, at one k-point. In gaps over 2 eV the levels moved by 0.3% of the gap on average, the relaxation energies by 1.5% of their mean and the barriers by 5% of theirs. In narrower gaps those were 1.3%, 7% and 27%, the last mostly in a few cases. Cross-sections typically moved under twofold, but at worst by over 10⁵ (in Ge). By the later, fuller set of those repeats, about one in nine distances between the minima, and one in seven Huang–Rhys factors, moved by 10% or more. Searching 26 crossings in all coordinates changed their barriers by about 20% of their mean, and lowered 5 by over 0.1 eV. In a small cell, VASP's HSE06 repeated 172 sums of the two relaxation energies to 0.3% of their mean in the wider gaps, and to 0.5% in the narrower. In one more it ended in another electronic state, and was 55% higher. A barrier that rests on an extended curve is rough. Searching 61 defects again, with three times the random moves, found a lower state at 7 of their 183 stable charges (4%).", "definitions": "Q is the mass-weighted distance along the straight line from the higher charge's minimum (x = 0) to the lower's (x = 1). A charge's relaxation energy is its energy at the other's structure above its own minimum. Its phonon energy is from the cell's curvature along Q about that minimum, and its Huang–Rhys factor counts the phonons in its relaxation. A barrier on the curves is the least classical energy at which the two states meet, with the carrier at its band's edge. Tunnelling or a crossing off the line can make a real activation energy far lower, and a repulsive centre's field adds to it. Marcus's is (released − λ)²/4λ, for the mean relaxation energy λ, where the two are within twofold. A capture is inverted if it releases more than the final charge's relaxation energy. Light's energies are vertical ones, between the level and that band's edge. They're given where they lie in the gap and both charges keep the carrier on the defect, and don't show that it glows. A width is at half height, for a Gaussian. It takes one vibration along the line for all those in the cell, and so is narrower than they would give wherever soft and stiff ones both take part. A cross-section is for direct capture by many phonons alone, into one final structure, and is the coefficient over √(3kT/m), with the density-of-states mass. It leaves out capture through excited or hydrogen-like states, other vibrations, Auger capture and light, so a real one can be far larger. The carrier is taken to be in its band, though many oxides trap holes by themselves. A host's atom between the sites, with an empty site beside it, has sometimes just swung aside by about 1 Å, with its bonds whole. A small v is a vacancy.", "notes_with_values_in_HSE06_unless_they_name_another_method": ["Some of these results are doubtful; see the notes after them."], "band_gap_eV": {"HSE06": 1.14, "DD-r²SCAN": 1.15, "HISS": 1.42, "r²SCAN": 0.77}, "level_above_valence_band_eV": {"HSE06": 1.14, "DD-r²SCAN": 1.07, "r²SCAN": 0.73}, "distance_between_the_minima_u½Å": {"HSE06": 0.4, "DD-r²SCAN": 0.54, "r²SCAN": 0.59}, "longest_move_of_an_atom_Å": {"HSE06": 0.02, "DD-r²SCAN": 0.03, "r²SCAN": 0.04}, "states": [{"charge": 1, "net_spin_μB": 5, "structure_in_HSE06": "One Cr lies between the sites, with 10 Si at 2.48 to 2.75 Å.", "relaxation_energy_eV": {"HSE06": 0.02, "DD-r²SCAN": 0.03, "r²SCAN": 0.03}, "phonon_energy_meV": {"HSE06": 30, "DD-r²SCAN": 29, "r²SCAN": 28}, "Huang_Rhys_factor": {"HSE06": 0.56, "DD-r²SCAN": 1.0, "r²SCAN": 1.2}}, {"charge": 0, "net_spin_μB": 4, "structure_in_HSE06": "One Cr lies between the sites, with 10 Si at 2.45 to 2.76 Å.", "relaxation_energy_eV": {"HSE06": 0.01, "DD-r²SCAN": 0.02, "r²SCAN": 0.03}, "phonon_energy_meV": {"HSE06": 27, "DD-r²SCAN": 26, "r²SCAN": 25}, "Huang_Rhys_factor": {"HSE06": 0.51, "DD-r²SCAN": 0.9, "r²SCAN": 1.0}}], "electron_capture": {"reaction": "Cr_i(+1) + e⁻ → Cr_i(0)", "centre": "attractive", "energy_released_eV": {"HSE06": 0.0, "DD-r²SCAN": 0.08, "r²SCAN": 0.04}, "barrier_rests_on_an_extended_curve_in": "DD-r²SCAN and r²SCAN", "barrier_on_the_curves_eV": {"HSE06": 0.0, "DD-r²SCAN": 0.04, "r²SCAN": 0.0}, "Marcus's_barrier_eV": {"HSE06": 0.0, "DD-r²SCAN": 0.03, "r²SCAN": 0.0}, "emitted_light_eV": {"DD-r²SCAN": 0.06}, "absorbed_light_that_frees_the_carrier_eV": {"DD-r²SCAN": 0.11, "r²SCAN": 0.08}, "doubts_on_the_cross_section": "A value over 1.3e-13 cm² passes what s-wave scattering allows at 300 K, so it only shows that the capture is very fast.", "direct_multiphonon_cross_section_at_300_K_cm²": {"HSE06": 4.8e-14, "DD-r²SCAN": 2.1e-13, "r²SCAN": 2.9e-13}, "its_range_among_the_hybrids_in_decades": 0.6, "in_HSE06": {"coupling_eV_per_u½Å": 0.06, "coupling_taken_at": "Cr_i(0)", "Sommerfeld_factor_at_300_K": 7.4, "coefficient_at_300_K_cm³_per_s": 1e-06, "cross_section_cm²": {"150 K": 1.1e-13, "450 K": 2.9e-14}, "its_activation_energy_near_300_K_eV": -0.03}}, "hole_capture": {"reaction": "Cr_i(0) + h⁺ → Cr_i(+1)", "centre": "neutral", "energy_released_eV": {"HSE06": 1.14, "DD-r²SCAN": 1.07, "r²SCAN": 0.73}, "barrier_rests_on_an_extended_curve_in": "HSE06, DD-r²SCAN and r²SCAN", "barrier_on_the_curves_eV": {"HSE06": "over 2.5", "DD-r²SCAN": "over 2.5", "r²SCAN": 1.64}, "Marcus's_barrier_eV": {"HSE06": "over 2.5", "DD-r²SCAN": "over 2.5", "r²SCAN": "over 2.5"}, "emitted_light_eV": {"HSE06": 1.13, "DD-r²SCAN": 1.04, "r²SCAN": 0.7}, "its_width_at_0_K_eV": {"HSE06": 0.06, "DD-r²SCAN": 0.07, "r²SCAN": 0.08}, "absorbed_light_that_frees_the_carrier_eV": {"DD-r²SCAN": 1.09, "r²SCAN": 0.75}, "doubts_on_the_cross_section": "In HSE06 the capture releases over three times its relaxation energy, where one vibration gives far too little, and other routes usually take over.", "direct_multiphonon_cross_section_at_300_K_cm²": {"HSE06": "under 1e-24", "DD-r²SCAN": "under 1e-24", "r²SCAN": "under 1e-24"}, "in_HSE06": {"coupling_eV_per_u½Å": 0.0011, "coupling_taken_at": "Cr_i(0)", "Sommerfeld_factor_at_300_K": 1.0}}, "agreement_between_methods": {"the_level_lies": {"outside the gap": "HSE06", "in the gap's upper half": "DD-r²SCAN and r²SCAN"}, "the_lower_barrier_on_the_curves_is": {"the electron's": "HSE06, DD-r²SCAN and r²SCAN"}, "the_electron's_capture_is": {"not inverted": "HSE06", "inverted": "DD-r²SCAN and r²SCAN"}, "the_hole's_capture_is": {"inverted": "HSE06, DD-r²SCAN and r²SCAN"}, "range_of_λ_among_the_hybrids_as_percent_of_its_mean": 55}, "atoms_in_HSE06": {"orbital_that_takes_the_carrier": "By Löwdin's projections at x = 0.5 and one k-point, which can make like atoms differ, it has 8% on Cr1 (mostly d), and 28% on the half of the atoms that is furthest from the defect.", "bonds_and_near_distances_that_change_most_Å_from_+1_to_0": ["Si2–Cr1 2.477 → 2.455", "Si10–Cr1 2.752 → 2.732", "Si9–Cr1 2.752 → 2.732", "Si6–Cr1 2.752 → 2.732", "Si5–Si1 2.416 → 2.400", "Si8–Si3 2.416 → 2.400"], "columns": "atom | place at x = 0, in Å from the defect's middle | move to x = 1, in Å | moments at x = 0 and 1, in μB", "nearest_atoms": ["Cr1 | 0.00 0.00 0.00 | 0.00 0.00 0.00 | 3.72 3.61", "Si1 | -1.43 -1.43 -1.43 | 0.01 -0.01 0.01 | 0.11 0.10", "Si2 | 1.43 -1.43 1.43 | -0.01 0.01 -0.01 | 0.11 0.10", "Si3 | 1.43 1.43 -1.43 | 0.01 -0.01 0.01 | 0.11 0.10", "Si4 | -1.43 1.43 1.43 | 0.01 -0.01 0.01 | 0.11 0.10", "Si5 | 0.00 -2.75 0.00 | -0.01 -0.01 -0.01 | 0.07 0.04", "Si6 | 0.00 0.00 -2.75 | -0.01 0.01 0.02 | 0.07 0.05", "Si7 | 0.00 0.00 2.75 | -0.01 0.01 0.01 | 0.07 0.04", "Si8 | 2.75 0.00 0.00 | 0.01 0.01 -0.01 | 0.07 0.04", "Si9 | -2.75 0.00 0.00 | 0.02 0.01 -0.01 | 0.07 0.05", "Si10 | 0.00 2.75 0.00 | -0.01 -0.02 -0.01 | 0.07 0.05"]}, "curves_in_HSE06": {"columns": "x | Q in u½Å | the cell's energy in eV above its own minimum, of Cr_i(+1) | of Cr_i(0). Brackets mark a point that the curve leaves out, as one charge's electrons are changing their state there or before it, and a dash one that wasn't obtained.", "points": ["-12.98 | -5.14 | 2.587 | –", "-9.38 | -3.72 | 1.389 | –", "-6.04 | -2.39 | 0.591 | –", "-2.86 | -1.13 | 0.136 | (0.146)", "0.00 | 0.00 | 0.000 | 0.014", "0.50 | 0.20 | 0.004 | 0.003", "1.00 | 0.40 | 0.017 | 0.000", "4.22 | 1.67 | 0.308 | 0.144", "7.51 | 2.98 | 1.000 | 0.620", "10.63 | 4.21 | (2.042) | 1.417", "13.79 | 5.47 | – | 2.615"]}, "host_crystal": {"primitive_cell_Å": ["0.0000 2.7221 -2.7221", "-2.7221 -2.7221 0.0000", "0.0000 2.7221 2.7221"], "supercell_matrix": [[-3, -6, -3], [-3, 0, 3], [-3, 0, -3]], "nearest_image_Å": 16.3, "means_over_directions_in_HSE06": {"optical_permittivity": 11.22, "static_permittivity": 11.2}, "masses_of_one_band_and_valley_in_HSE06": {"electron": {"density_of_states": 0.32, "harmonic_mean": 0.26}, "hole": {"density_of_states": 0.57, "harmonic_mean": 0.22}}}, "notes_on_the_results": {"notes_with_values_in_HSE06_unless_they_name_another_method": ["In HSE06 the level lies outside the gap, so one of the two charges would give up its carrier to a band.", "In HSE06 the carrier's orbital reaches across much of the cell, so its values may depend on the cell's size.", "In HISS a carrier spread over the cell on relaxing, so there are no values."]}, "run_times": ["HSE06 relaxation and search for lower electronic states in our DFT code, 2 runs (217 atoms): 57 to 66 s each on one H200.", "HSE06 relaxation and search for lower electronic states in our DFT code (217 atoms): 89 s on one H100.", "HSE06 in our DFT code: both charges' relaxations, the points of both curves, and the searches for lower electronic states (217 atoms): 465 s on one H200.", "HSE06 relaxation of the perfect supercell, and band edges in the primitive cell, in our DFT code (216 atoms): 16 s on one H200.", "HSE06 electron–phonon couplings with the band edges in our DFT code (217 atoms): 262 s on one H100.", "DD-r²SCAN in our DFT code: both charges' relaxations, the points of both curves, and the searches for lower electronic states (217 atoms): 1,112 s on one H100.", "DD-r²SCAN relaxation of the perfect supercell, and band edges in the primitive cell, in our DFT code (216 atoms): 21 s on one H100.", "HISS in our DFT code: both charges' relaxations, the points of both curves, and the searches for lower electronic states (217 atoms): 615 s on one H200.", "HISS relaxation of the perfect supercell, and band edges in the primitive cell, in our DFT code (216 atoms): 29 s on one H200.", "r²SCAN in our DFT code: both charges' relaxations, the points of both curves, and the searches for lower electronic states (217 atoms): 2,889 s on 32 vCPUs (AMD EPYC).", "r²SCAN relaxation of the perfect supercell, and band edges in the primitive cell, in our DFT code (216 atoms): 62 s on 32 vCPUs (AMD EPYC)."]}